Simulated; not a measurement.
{"formula": "Tl2Mn2VSe4", "space_group": "C2/m", "property": "magnetocrystalline anisotropy and orbital moments", "method": {"name": "r²SCAN with spin–orbit coupling, in the projected form, by second variation, without the spins' canting", "program": "dft", "known_error": "On insulators with first-row d³ or high-spin d⁵ ions in our tests, it missed the measured anisotropy by up to 0.35 meV per magnetic atom. On eight of those in the DFT code, second variation missed by up to 0.13 meV, which was half of that crystal's measured value, and gave the wrong sign for one with a tiny anisotropy. r²SCAN has no unique form for spins that can tilt. On 60 random magnets with small cells, in the DFT code but with older PAW data and coarser k-meshes, the spin–orbit part in its multicollinear form, which we trust less, differed from the projected form's by a median of 21%, and had the other sign for 6."}, "notes": ["In the calculated order, spins are opposed in all of the Mn–Mn pairs at 3.00 Å and in all of the Mn–V pairs at 3.28 Å. The real crystal's pattern can be another.", "The anisotropy is for 0 K, and includes the dipolar energy. We haven't tested the orbital moments against measurements.", "An element's sites are numbered as they come in the structure.", "The remaining notes are on the crystal's structure and ground state.", "With spin–orbit coupling a gap in r²SCAN is usually too narrow, so it needn't be nearer the real one than the gap without.", "r²SCAN can choose the wrong magnetic order, or give one to a crystal that really has none."], "caution": "Some of these results are doubtful; see the notes after them.", "values": {"anisotropy_constant_MJ_per_m3": 0.015, "anisotropy_energy_meV_per_magnetic_atom": 0.007, "easy_axis": "[0.09 0 1]", "hard_axis": "[401]", "direction_is_clear_of_the_known_error": false, "orbital_moments_μB": {"spins along [0.09 0 1]": {"Mn": 0.022, "V": -0.026}, "spins along b": {"Mn": 0.023, "V": -0.028}}}, "structure": {"cell": {"a": 14.696, "b": 4.008, "c": 7.805, "beta": 107.26}, "sites": [["Tl", "4i", 0.1251, 0, 0.5447], ["Mn", "4i", 0.3289, 0, 0.0295], ["V", "2a", 0, 0, 0], ["Se", "4i", 0.1949, 0, 0.174], ["Se", "4i", 0.4914, 0, 0.2284]], "relaxed_in": "r²SCAN", "starting_structure": "a calculated one from the Alexandria database"}, "ground_state": {"method": "r²SCAN", "program": "dft", "energy_above_hull_meV_per_atom": 16, "magnetic_order": "antiferromagnetic"}, "notes_on_the_results": {"notes": ["Spin–orbit coupling is added to the collinear state by second variation. In r²SCAN the spin moments within atomic spheres are Mn ±4.02, V ±2.44, Se1 ±0.03, Se2 ±0.04 μB. The magnetic atoms are taken to be those of Mn and V. Without spin–orbit coupling, and on a rough k-mesh, the gap is about 1.1 eV.", "The easiest direction comes out as [0.09 0 1]. Spins along b cost 0.0070 meV per magnetic atom more, and along [401], the hardest, 0.2254. The barrier between the first two is K = 0.015 MJ/m³, to within about 0.002 from the k-points and their smearing. K is less than semilocal functionals usually miss by in an insulator, so which direction is easier isn't settled.", "In meV per magnetic atom, the energy along b less that along [0.09 0 1] is made of −0.0168 from spin–orbit coupling in second variation and +0.0238 from the dipolar fields between the atoms (without a sample's shape). Half the change in each element's spin–orbit energy is Tl −0.0146, Mn +0.0307, V +0.0071, Se −0.0380. That splits what two elements cause together equally between them, and would add up to the first part if second order were exact.", "Orbital moments are means over a site's atoms, projected on orthogonalised (Löwdin) atomic orbitals, in second variation, and positive where parallel to the atom's spin.", "The elements' parts nearly cancel, so second variation may be far off a self-consistent result.", "The dipolar part is summed over the spin density of the run without spin–orbit coupling. It leaves out each atom's field on itself, taking an atom to be all the points that lie nearest to it. With touching spheres as the atoms, it would be +0.0247 meV per magnetic atom, in place of +0.0238.", "In its projected form, r²SCAN sees the spin density only along the direction that is being tested, so a tilt of the spins away from that direction has no exchange field. Symmetry lets the spins cant when they lie along some of these directions. The projected form leaves out the energy of that canting, which can exceed the whole anisotropy, and reverse its sign. Second variation in the multicollinear form, which includes canting but can also give an ion a false anisotropy, above all one of spin ½, would make the whole energy along b less that along [0.09 0 1] +0.0139 meV per magnetic atom, in place of +0.0070.", "The finest k-mesh has 288 points, with a smearing of 0.05 eV. The directions are compared by their free energies at that smearing. The PAW data and the cutoff, of 528 eV, are the defaults of the DFT code.", "The remaining notes are on the crystal's structure and ground state.", "The ground state's band edges weren't searched for again with spin–orbit coupling, so its gap with that may be too wide.", "Without a U, the gap in r²SCAN of a compound with moments on an open d shell can be several times too narrow."]}, "run_times": {"this_property": ["r²SCAN single point (18 atoms, 36 k-points, spin-polarised): 31 s on 8 vCPUs (Intel Xeon).", "NumPy and SciPy, dipolar sum over the spin density: 19 s on 8 vCPUs (Intel Xeon).", "r²SCAN single point with force-theorem magnetic anisotropy, continued from the converged state, 3 runs (18 atoms, 36 k-points, spin-polarised): from 2.1 min to 8.7 min (288-point k-mesh for the non-self-consistent bands) on 8 vCPUs (Intel Xeon), summing to 18 min.", "Together these used 2.5 vCPU-hours."]}}